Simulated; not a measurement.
{"formula": "Mo9O25", "space_group": "Pc", "property": "relaxed structure and formation energy", "method": {"name": "r²SCAN+U (U = 2.7 eV on Mo)", "program": "dft", "known_error": "On oxides and halides with a U in our tests, it missed measured formation enthalpies by 0.03 eV per atom and volumes by 1% on average. Its competing phases and elements may have used any of our builds. Put on one zero, their energies agreed within 0.13 meV per atom in nine of ten, but about one magnetic run in fifty ended in another state."}, "notes": ["DFT took every step of the relaxation. No distortion of lower symmetry was looked for, except any that an order of spins or orbitals brings, so the crystal may be unstable against one.", "The hull is built from a list of measured and predicted phases of these elements, in the same method. Most of those were relaxed by a learned potential and then loosely by DFT, which in a few left the potential's cell as it was.", "The energies of the metals with a U, and of O₂, F₂ and Cl₂, each have a shift that is fitted to measured formation enthalpies.", "A label such as Mo1 counts that element's sites, in the structure's order.", "The formation energy is relative to Mo's fitted energy and O₂'s fitted energy.", "Its gap is called direct or indirect in the zone of the magnetic cell, which is twice as large as the crystal's primitive cell and folds its bands.", "The gap in r²SCAN+U may be too narrow, but a U on Mo or W can also open a gap in a crystal that is really a metal.", "r²SCAN+U can choose the wrong magnetic order, or give one to a crystal that really has none.", "With a U, an order of the d orbitals can distort a crystal far more than it really does."], "caution": "Some of these results are doubtful; see the notes after them.", "values": {"formation_energy_eV_per_atom": -1.924, "energy_above_hull_meV_per_atom": 5, "band_gap_eV": 0.71, "gap_is_direct": true, "least_direct_gap_eV": 0.71, "density_g_per_cm3": 4.02, "volume_Å3_per_atom": 15.33, "magnetic_order": "antiferromagnetic", "kind_of_order_is_decided_in_this_method": true, "net_moment_μB_per_formula_unit": 0.0, "dimensions_of_bonding": 3, "is_polar": true, "nearest_neighbours_Å": {"Mo–O": 1.74}, "neighbours": {"Mo1 and Mo6": "4 O at 1.75 to 1.78 Å [MoO₄ tetrahedron]", "Mo2, Mo3, Mo4, Mo7 and Mo9": "6 O (3 at 1.74 to 1.80 and 3 at 2.09 to 2.17 Å) [MoO₆ octahedron, uneven bonds, angles 76 to 103°]", "Mo5": "6 O at 1.77 to 2.10 Å [MoO₆ octahedron, uneven bonds, angles 84 to 100°]", "Mo8": "6 O at 1.95 to 2.02 Å [MoO₆ octahedron]", "O1, O2, O4, O5, O6, O8, O9, O10, O12, O13, O17, O18, O19, O20, O21 and O22": "2 Mo (1 at 1.74 to 1.77 and 1 at 2.02 to 2.17 Å) (148 to 172° apart)", "O3 and O11": "2 Mo (1 at 1.78 and 1 at 2.10 to 2.11 Å) (140° apart)", "O7 and O15": "2 Mo at 1.80 to 1.97 Å (173 to 176° apart)", "O14, O16, O23, O24 and O25": "2 Mo (1 at 1.76 to 1.77 and 1 at 1.99 to 2.02 Å) (174 to 177° apart)"}, "shortest_distances_of_other_pairs_Å": {"Mo–Mo": 3.65}, "lowest_mixture_of_other_formulas": [{"formula": "Mo9O26", "space_group": "P2/c", "share_of_atoms": 0.901, "formation_energy_eV_per_atom": -1.916, "structure_is_from": "the Materials Project"}, {"formula": "MoO2", "space_group": "P4_2/mnm", "share_of_atoms": 0.099, "formation_energy_eV_per_atom": -2.052, "structure_is_from": "the Materials Project"}], "energy_above_that_mixture_meV_per_atom": 5}, "structure": {"cell": {"a": 6.788, "b": 5.518, "c": 27.994, "beta": 96.11}, "sites": [["Mo", "2a", 0, 0.2398, 0], ["Mo", "2a", 0.0808, 0.2554, 0.6616], ["Mo", "2a", 0.1857, 0.2397, 0.3148], ["Mo", "2a", 0.3802, 0.2447, 0.1061], ["Mo", "2a", 0.4947, 0.2585, 0.7629], ["Mo", "2a", 0.5739, 0.2415, 0.4213], ["Mo", "2a", 0.6901, 0.255, 0.5522], ["Mo", "2a", 0.7805, 0.2425, 0.211], ["Mo", "2a", 0.8841, 0.2512, 0.8698], ["O", "2a", 0.0142, 0.0077, 0.3541], ["O", "2a", 0.0258, 0.4888, 0.8508], ["O", "2a", 0.043, 0.2496, 0.9385], ["O", "2a", 0.2288, 0.2436, 0.0364], ["O", "2a", 0.2364, 0.4889, 0.1235], ["O", "2a", 0.2401, 0.0041, 0.6232], ["O", "2a", 0.2837, 0.2531, 0.7086], ["O", "2a", 0.3224, 0.0135, 0.798], ["O", "2a", 0.3286, 0.4799, 0.2956], ["O", "2a", 0.3475, 0.2495, 0.3841], ["O", "2a", 0.5316, 0.2554, 0.483], ["O", "2a", 0.5495, 0.4978, 0.57], ["O", "2a", 0.5569, 0.0031, 0.5691], ["O", "2a", 0.5755, 0.2453, 0.1529], ["O", "2a", 0.6229, 0.003, 0.7394], ["O", "2a", 0.6273, 0.4991, 0.7398], ["O", "2a", 0.6857, 0.248, 0.8232], ["O", "2a", 0.6993, 0.0275, 0.9099], ["O", "2a", 0.7183, 0.4883, 0.4067], ["O", "2a", 0.8594, 0.4907, 0.0139], ["O", "2a", 0.8704, 0.0245, 0.5122], ["O", "2a", 0.8914, 0.2579, 0.5976], ["O", "2a", 0.9404, 0.0127, 0.6815], ["O", "2a", 0.9431, 0.4993, 0.6822], ["O", "2a", 0.9874, 0.2411, 0.2684]], "relaxed_in": "r²SCAN+U (U = 2.7 eV on Mo)", "before_relaxation": {"source": "a calculated one from the Materials Project", "space_group": "P2/c", "cell": {"a": 6.89, "b": 5.581, "c": 28.41, "beta": 95.89}, "sites": [["Mo", "2e", 0, 0.2295, 0.25], ["Mo", "4g", 0.096, 0.2633, 0.9094], ["Mo", "4g", 0.2121, 0.2233, 0.0394], ["Mo", "4g", 0.2963, 0.2706, 0.6988], ["Mo", "4g", 0.4006, 0.23, 0.3547], ["O", "2f", 0.5, 0.7356, 0.25], ["O", "4g", 0.0578, 0.4594, 0.0549], ["O", "4g", 0.0949, 0.0565, 0.5493], ["O", "4g", 0.1014, 0.2676, 0.6371], ["O", "4g", 0.1501, 0.4856, 0.2219], ["O", "4g", 0.1533, 0.0135, 0.7211], ["O", "4g", 0.2035, 0.2313, 0.3082], ["O", "4g", 0.2235, 0, 0.8937], ["O", "4g", 0.2475, 0.4948, 0.8903], ["O", "4g", 0.2568, 0.2548, 0.9781], ["O", "4g", 0.4384, 0.2361, 0.0767], ["O", "4g", 0.4515, 0.466, 0.1655], ["O", "4g", 0.462, 0.0237, 0.6624]]}}, "notes_on_the_results": {"notes": ["The crystal's relaxation began in space group P2/c with 68 atoms in the primitive cell, and didn't keep that symmetry.", "Through its 4 to 6 O, each Mo shares corners with 4 to 6 Mo (Mo–O–Mo 140 to 177°).", "No other structure of this formula was found to lie lower.", "Occupations of the d shells' natural orbitals, out of 1 for each spin, with U = 2.7 eV on Mo: Mo8, majority 0.82, 0.81, 0.80, 0.32, 0.31 and minority 0.30, 0.28, 0.20, 0.17, 0.13; Mo7, 0.40, 0.39 × 3, 0.36 in both spins; Mo9, majority 0.42, 0.40 × 2, 0.39, 0.36 and minority 0.40, 0.39 × 2, 0.38, 0.35; Mo6, 0.41, 0.40, 0.39, 0.38 × 2 in both spins. Other sites are left out.", "The electrons with a U may settle in several states, and this is the lowest that a search found in this cell. The orbitals with a U have less symmetry than the starting structure, and the atoms were free to follow."]}, "run_times": {"relaxation_and_ground_state": ["The learned potential PET-MAD, first guess at the structure, which DFT may not use (68 atoms): 32 s on 4 vCPUs (AMD EPYC).", "r²SCAN+U single point, 144 runs: from 11 s (68 atoms, 18 k-points, light settings) to 19 min (136 atoms, 50 k-points, spin-polarised) on 16 vCPUs, summing to 4.7 h.", "r²SCAN+U search for the lowest filling of the orbitals, 8 runs (spin-polarised, light settings): from 23 s to 22 min (both of those: 68 atoms, 9 k-points) on 16 vCPUs (AMD EPYC), summing to 69 min.", "r²SCAN+U relaxation, 37 runs: from 83 s (68 atoms, 40 k-points, spin-polarised, 2 steps) to 49 min (136 atoms, 15 k-points, spin-polarised, 25 steps) on 16 vCPUs, summing to 5.4 h.", "r²SCAN+U relaxation, 2 runs (136 atoms, 50 k-points, spin-polarised): 5.8 min (2 steps) and 31 min (14 steps) on 32 vCPUs (AMD EPYC).", "r²SCAN+U single point (68 atoms, 18 k-points, spin-polarised): 80 s on 16 vCPUs (AMD EPYC).", "r²SCAN+U single point, 2 runs (136 atoms, 12 k-points, spin-polarised, light settings): 26 to 37 min each on 32 vCPUs (Intel Xeon).", "r²SCAN+U search for the lowest filling of the orbitals, with its SCF unconverged (136 atoms, 4 k-points, spin-polarised, light settings): 13 min on 16 vCPUs (AMD EPYC).", "r²SCAN+U single point, with its SCF unconverged, 2 runs (136 atoms, 12 k-points, spin-polarised, light settings): 25 to 30 min each on 16 vCPUs (AMD EPYC).", "r²SCAN+U single point with band energies, 2 runs (136 atoms, 24 k-points, spin-polarised): 6.7 min (bands at 22 k-points) and 9.3 min (bands at 37 k-points) on 16 vCPUs (AMD EPYC).", "Together these used 257 vCPU-hours."]}}